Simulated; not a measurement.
{"formula": "Rb2TiIBr5", "space_group": "I4mm", "property": "spin–orbit splittings at the band edges", "method": {"name": "r²SCAN with spin–orbit coupling", "program": "dft", "known_error": "In our tests on 11 semiconductors with no atom heavier than tellurium, r²SCAN's split-off energies were typically 5% under the measured ones (in Carrier and Wei, arXiv:cond-mat/0403409), while its gaps are usually too narrow, and its spin splittings have had only one test against measurement (Sakano et al., arXiv:1205.3005)."}, "notes": ["The bands, and so the gap, were made self-consistent with spin–orbit coupling, with no atom moved.", "Coordinates of k are in the reciprocal axes of the conventional cell.", "The remaining notes are on the crystal's structure and ground state.", "The gap of a halide in r²SCAN+rVV10 is typically 25 to 35% too narrow, by our tests.", "With spin–orbit coupling a gap in r²SCAN+rVV10 is usually too narrow, so it needn't be nearer the real one than the gap without."], "structure": {"cell": {"a": 7.431, "c": 10.72}, "sites": [["Rb", "4b", 0, 0.5, 0], ["Ti", "2a", 0, 0, 0.2444], ["I", "2a", 0, 0, 0.5048], ["Br", "2a", 0, 0, 0.0104], ["Br", "8c", 0.2382, 0.2382, 0.2516]], "relaxed_in": "r²SCAN+rVV10", "starting_structure": "a calculated one from the Alexandria database"}, "values": {"r²SCAN_gap_without_the_coupling_eV": 1.31, "r²SCAN_gap_with_the_coupling_eV": 1.09, "valence_top_at": "Γ", "conduction_bottom_at": "zone-boundary point k = (0.5, 0.5, 0)", "valence_spin_splitting_meV": 0, "valence_spin_splitting_coefficient_α_eV_Å": "under 0.05", "conduction_spin_splitting_meV": 0, "conduction_spin_splitting_coefficient_α_eV_Å": "under 0.05"}, "ground_state": {"method": "r²SCAN+rVV10", "program": "dft", "energy_above_hull_meV_per_atom": 6, "magnetic_order": "none"}, "notes_on_the_results": {"notes": ["Without the coupling, neither edge is a threefold level that lies clear of the other bands, so no split-off energy is given.", "Spins at the valence edge: the band's two branches lie within 1 meV of each other. Near Γ they have no splitting that is linear in k, or one with a coefficient under 0.05 eV Å. The fit gives about 0.030, which is too small to be resolved here.", "Spins at the conduction edge: the band's two branches lie within 1 meV of each other. Near the zone-boundary point k = (0.5, 0.5, 0) they have no splitting that is linear in k, or one with a coefficient under 0.05 eV Å. The fit gives about 0.015, which is too small to be resolved here."]}, "run_times": {"this_property": ["r²SCAN single point, 2 runs (9 atoms): 8 s (3×3×3 k-mesh) and 24 s (5×5×5 k-mesh) on 4 vCPUs.", "r²SCAN single point with band energies, 2 runs (9 atoms, 3×3×3 k-mesh): 10 s (bands at 17 k-points) and 13 s (bands at 42 k-points) on 4 vCPUs (AMD EPYC).", "r²SCAN+SOC single point with band energies (9 atoms, 3×3×3 k-mesh, with a search for the band edges over many further k-points): 43 s on 16 vCPUs (Intel Xeon).", "Together these used 15 vCPU-minutes."]}}